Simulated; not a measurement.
{"formula": "Be4Si2O7(OH)2", "space_group": "Cmc2_1", "property": "the elastic constants, and the bulk, shear and Young's moduli", "method": {"name": "small strains, starting from the crystal as relaxed in vdW-DF3-opt2", "program": "VASP 6.6.1", "run_in": "vdW-DF3-opt2", "as_run": ["VASP strained the relaxed crystal, in vdW-DF3-opt2."], "in_general": "The cell is strained slightly along each independent direction, its atoms are relaxed, and the elastic constants are read from the stresses, in the ground state's own method and magnetic order. The moduli are Hill's means for a dense polycrystal at 0 K. They say how a perfect crystal gives at first, and nothing of when it yields or breaks. Our DFT code, VASP or ABINIT gives the forces and stresses, and our own scripts fit the constants to them. Outside our DFT code they also relax the atoms, and they correct VASP's stress for its cutoff."}, "notes": ["VASP strained the relaxed crystal, in vdW-DF3-opt2."], "values": {"bulk_modulus_in_GPa": 71, "shear_modulus_in_GPa": 75, "Young's_modulus_in_GPa": 167}, "structure": {"cell": {"a": 8.712, "b": 15.16, "c": 4.575}, "sites": [["Be", "8b", 0.1707, 0.054, 0], ["Be", "8b", 0.1724, 0.2787, 0.4953], ["H", "4a", 0, 0.1373, 0.7852], ["H", "4a", 0, 0.1965, 0.2736], ["Si", "8b", 0.1742, 0.3868, 0.9966], ["O", "4a", 0, 0.0937, 0.9438], ["O", "4a", 0, 0.2398, 0.4337], ["O", "4a", 0, 0.4199, 0.9286], ["O", "8b", 0.2035, 0.2899, 0.8462], ["O", "8b", 0.2045, 0.043, 0.351], ["O", "8b", 0.2064, 0.3761, 0.3476]], "relaxed_in": "vdW-DF3-opt2", "starting_structure": "a measured one from the Crystallography Open Database"}, "notes_on_the_results": {"notes": ["Elastic constants in GPa (atoms relaxed under strains of about 1%, x along a and y in the plane of a and b): C₁₁ = 207, C₁₂ = 7.7, C₁₃ = 22.8, C₂₂ = 142, C₂₃ = 11.7, C₃₃ = 227, C₄₄ = 91.9, C₅₅ = 56.3, C₆₆ = 61.0.", "A polycrystal, by Hill's mean: bulk modulus 71.5 GPa, shear modulus 75.2 GPa, Young's modulus 167 GPa, Poisson's ratio 0.11."]}, "run_times": {"this_calculation": ["The learned potential PET-OMat, finite-difference Hessian to precondition DFT's relaxation, 7 runs (34 atoms): 14 to 24 s each on 4 vCPUs (AMD EPYC), summing to 2.4 min.", "VASP, vdW-DF3-opt2 relaxation in a fixed cell for the elastic constants, 7 runs (34 atoms, 64 k-points): from 5.7 min (3 steps) to 7.6 min (4 steps) on 32 vCPUs, summing to 45 min.", "Together these used 24 vCPU-hours."]}}